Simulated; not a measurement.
{"formula": "Zr3SbSe8", "space_group": "R-3m", "property": "electric field gradients and quadrupole couplings", "method": {"name": "r²SCAN+rVV10", "program": "dft", "known_error": "In our tests on 74 crystals, 83 quadrupole couplings of various elements lay typically 10% from the measured ones, and within 25% four times in five, though small ones can be far off."}, "notes": ["The gradients are for atoms at rest. Vzz is the tensor's principal value of largest size. A coupling is the size of eQVzz/h, for the isotope's tabulated quadrupole moment Q (Stone, IAEA, INDC(NDS)-0833, 2021). A site's number counts its element's sites in the structure's order.", "Spin–orbit coupling is left out, which can move the gradients at and beside Sb. In our tests it moved some heavy elements' by next to nothing, and Bi's in Bi₂Se₃ by over half."], "caution": "Some of these results are doubtful; see the notes after them.", "values": {"sites": {"Zr": {"Vzz_1e21_V_per_m2": -1.23, "asymmetry": 0.53, "isotope": "91Zr", "quadrupole_coupling_size_MHz": 5.24, "highest_NQR_line_MHz": 1.5}, "Sb": {"Vzz_1e21_V_per_m2": -4.8, "asymmetry": 0.01, "Vzz_axis": "along c", "isotope": "121Sb", "quadrupole_coupling_size_MHz": 63.1, "highest_NQR_line_MHz": 18.9}, "Se1": {"Vzz_1e21_V_per_m2": -1.24, "asymmetry": 0.0}, "Se2": {"Vzz_1e21_V_per_m2": 22.6, "asymmetry": 0.06}}}, "structure": {"cell": {"a": 7.674, "c": 18.821}, "sites": [["Zr", "9d", 0.5, 0, 0.5], ["Sb", "3b", 0, 0, 0.5], ["Se", "6c", 0, 0, 0.249], ["Se", "18h", 0.1642, 0.8358, 0.0836]], "relaxed_in": "r²SCAN+rVV10", "starting_structure": "a calculated one from the Alexandria database"}, "ground_state": {"method": "r²SCAN+rVV10", "program": "dft", "energy_above_hull_meV_per_atom": 51, "magnetic_order": "none"}, "notes_on_the_results": {"notes": ["By Löwdin's projections, Sb's p orbital along the axis of Vzz holds 0.84 electrons, and the two across it 0.82 each on average. These counts move charge from anions to cations, so they compare only between sites with like neighbours, and to about 0.03 electron. In our tests an imbalance of under 0.2 electron followed the gradient poorly.", "At Zr, Se1 and Se2, a coarser mesh of k-points may change the gradient by up to a quarter, or by 0.04 × 10²¹ V/m² where it is small.", "The remaining notes are on the crystal's structure and ground state.", "The crystal's relaxation began in space group C2/m with 12 atoms in the primitive cell, and ended within 0.03 Å of the higher symmetry of space group R-3m.", "The ground state's Fermi level lies about 0.3 eV below a gap of about 0.5 eV, with 1 hole between them for every 12 atoms."]}, "run_times": {"this_property": ["r²SCAN+rVV10 single point with electric field gradients, 2 runs (12 atoms): 21 s (300 k-points) and 32 s (576 k-points) on 16 vCPUs (AMD EPYC).", "r²SCAN+rVV10 single point (12 atoms, 300 k-points): 30 s on 16 vCPUs (AMD EPYC).", "Together these used 22 vCPU-minutes."]}}